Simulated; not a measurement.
{"formula": "Nd3Ga3Ge2O10S3", "space_group": "P-62c", "property": "relaxed structure and ground state", "method": {"name": "r²SCAN", "program": "VASP 6.6.1", "in_general": "The crystal is relaxed with density functional theory in VASP, a plane-wave PAW code, using r²SCAN, a meta-GGA functional, with spin. DFT starts from a learned potential's guess (PET-MAD or PET-OMat) where that lies near the starting structure, and from the starting structure too where the guess goes far. A few collinear magnetic orders are tried wherever a moment survives, and the relaxation keeps the starting symmetry unless such an order lowers it. All this is at 0 K, for perfectly ordered crystals, without zero-point energy, spin–orbit coupling, a Hubbard U or long-range dispersion forces. VASP gives the energies, forces and stresses, and our own optimiser moves the atoms and the cell, with the stress corrected for the finite cutoff.", "caveats": ["Holding 4f in the core leaves false steps in formation energy. Beyond La's own error against measurement, our sesquioxides in plain r²SCAN are bound too weakly by 0.4 eV for each Pr, 0.2 for Nd and 0.1 for Sm, Gd or Lu, and too strongly by 0.1 for Tb to Er and 0.25 for Tm.", "The steps are smaller in halides and alloys. The energy above competing phases mostly cancels these steps. A frozen 4f shell overstates the lanthanides' contraction. In our r²SCAN tests against measured cells, insulators' volumes were typically 2% too large with Pr or Nd and 1 to 2% too small with Dy to Tm, against 0.5% too large with Y, La or Lu.", "The starting structure is from Yan et al., Dalton Transactions, 2025, doi:10.1039/d5dt01100k, with one misprinted coordinate corrected.", "Our PAW files hold the 4f electrons of Nd in the core, as those of a trivalent ion, so its 4f moments and levels are left out unless a method treats that shell by name."]}, "notes": ["Nd is calculated as trivalent, with its 4f electrons held in the core, so their moment and levels are left out.", "Holding 4f in the core leaves false steps in formation energy. Beyond La's own error against measurement, our sesquioxides in plain r²SCAN are bound too weakly by 0.4 eV for each Pr, 0.2 for Nd and 0.1 for Sm, Gd or Lu, and too strongly by 0.1 for Tb to Er and 0.25 for Tm. The steps are smaller in halides and alloys. The energy above competing phases mostly cancels these steps. A frozen 4f shell overstates the lanthanides' contraction. In our r²SCAN tests against measured cells, insulators' volumes were typically 2% too large with Pr or Nd and 1 to 2% too small with Dy to Tm, against 0.5% too large with Y, La or Lu."], "structure": {"cell": {"a": 10.071, "c": 7.36}, "sites": [["Nd", "6h", 0.0306, 0.3858, 0.25], ["Ga", "6g", 0.8095, 0, 0], ["Ge", "4f", "1/3", "2/3", 0.0061], ["O", "2c", "1/3", "2/3", 0.25], ["O", "6g", 0.1782, 0, 0], ["O", "12i", 0.1586, 0.5031, 0.5371], ["S", "6h", 0.0207, 0.6918, 0.25]], "relaxed_in": "r²SCAN", "starting_structure": "a measured one, from a paper's table", "before_relaxation": {"space_group": "P-62c", "cell": {"a": 10.068, "c": 7.38}, "sites": [["Nd", "6h", 0.0252, 0.3821, 0.25], ["Ga", "6g", 0.8088, 0, 0], ["Ge", "4f", "1/3", "2/3", 0.0101], ["O", "2c", "1/3", "2/3", 0.25], ["O", "6g", 0.1778, 0, 0], ["O", "12i", 0.1594, 0.5029, 0.5357], ["S", "6h", 0.0183, 0.6896, 0.25]]}}, "values": {"volume_Å3_per_atom": 15.39, "density_g_per_cm3": 5.36, "formation_energy_eV_per_atom": -2.35, "band_gap_eV": 3.72, "magnetic_order_without_4f_moments": "none"}, "notes_on_the_results": {"notes": ["Relaxed Nd₃Ga₃Ge₂O₁₀S₃: space group P-62c, 42 atoms in the primitive cell, 15.39 Å³ per atom, 5.36 g/cm³", "Neighbours: Nd has 7 O at 2.34 to 2.95 Å and 2 S at 3.12 and 3.13 Å [1 more S at 3.88 Å]. Ga has 2 O at 1.86 Å (113° apart) and 2 S at 2.25 Å [GaO₂S₂ tetrahedron, angles 104 to 113°]. Ge has 4 O (3 at 1.74 and 1 at 1.79 Å) [GeO₄, with angles of 101 and 117°]. O1 has 2 Ge at 1.79 Å (180° apart) and 3 Nd at 2.95 Å. O2 has 2 Ga at 1.86 Å (127° apart) and 2 Nd at 2.68 Å. O3 has 1 Ge at 1.74 Å and 2 Nd at 2.34 and 2.45 Å. S has 2 Ga at 2.25 Å (109° apart) and 2 Nd at 3.12 and 3.13 Å. The shortest Ga–Ga distance is 3.32 Å, Nd–Ge 3.45 Å, Ge–Ge 3.59 Å, Nd–Ga 3.61 Å and Nd–Nd 3.72 Å.", "Formation energy: −2.350 eV per atom, from double hcp Nd (space group P6_3/mmc), α-Ga (space group Cmce), Ge (space group Fd-3m), O₂ molecules and orthorhombic S₈ (space group Fddd).", "Magnetism: no moments survive from a start with parallel spins. Nd's 4f moment is left out, since its 4f electrons are held in the core.", "Band gap (r²SCAN): 3.72 eV. Whether it is direct is left open, since the calculated cell is nearly 2 copies of a smaller one, whose bands it folds together."]}, "run_times": {"this_calculation": ["The learned potential PET-OMat, first guess at the structure, which DFT may not use (42 atoms): 10 s on 4 vCPUs (Intel Xeon).", "VASP, r²SCAN single point (42 atoms, 12 k-points, spin-polarised, light settings): 38 min on 4 vCPUs (AMD EPYC).", "VASP, r²SCAN single point (42 atoms, 36 k-points): 8.0 min on 16 vCPUs (AMD EPYC).", "The learned potential PET-OMat, finite-difference Hessian to precondition DFT's relaxation (42 atoms): 14 s on 4 vCPUs (AMD EPYC).", "VASP, r²SCAN relaxation (42 atoms, 12 k-points, 4 steps): 14 min on 16 vCPUs (Intel Xeon).", "VASP, r²SCAN single point with band energies (42 atoms, 3×3×3 k-mesh, bands at 37 k-points): 31 min on 16 vCPUs (AMD EPYC).", "Together these used 17 vCPU-hours."]}}